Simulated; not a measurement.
{"formula": "La4YS7", "space_group": "Cm", "property": "plasma frequency and Fermi velocity", "method": {"name": "r²SCAN+rVV10", "program": "The DFT code and BoltzTraP2 26.3.1", "known_error": "In our tests on 28 metals, its plasma frequencies missed the measured ones by 13% in the median and were mostly too high, most of all in the magnets Fe and FeSn, at 1.7 and 2.6 times the measured."}, "notes": ["BoltzTraP2 interpolated the bands from 482 irreducible k-points. The sums over the Fermi surface are at 300 K, without spin–orbit coupling. The plasma frequency is Drude's, unscreened. All electrons are taken to have one mean free path λ, which isn't calculated. Correlations that make electrons heavier are left out."], "values": {"plasma_frequency_eV": 1.94, "rms_fermi_velocity_1e5_m_per_s": 5.13, "resistivity_times_mean_free_path_1e-16_ohm_m2": 68.6, "lowest_plasma_frequency_eV": 0.92, "highest_plasma_frequency_eV": 2.88, "resistivity_times_mean_free_path_along_best_axis_1e-16_ohm_m2": 32.4, "resistivity_times_mean_free_path_along_worst_axis_1e-16_ohm_m2": 260}, "structure": {"cell": {"a": 13.483, "b": 4.003, "c": 11.915, "beta": 105.76}, "sites": [["La", "2a", 0, 0, 0], ["La", "2a", 0.1122, 0, 0.4305], ["La", "2a", 0.304, 0, 0.198], ["La", "2a", 0.6984, 0, 0.8093], ["Y", "2a", 0.8877, 0, 0.5804], ["S", "2a", 0.0399, 0, 0.7797], ["S", "2a", 0.2719, 0, 0.651], ["S", "2a", 0.3391, 0, 0.9524], ["S", "2a", 0.4923, 0, 0.5059], ["S", "2a", 0.6608, 0, 0.0545], ["S", "2a", 0.7431, 0, 0.3628], ["S", "2a", 0.9595, 0, 0.2188]], "relaxed_in": "r²SCAN+rVV10", "starting_structure": "a calculated one from the Alexandria database"}, "ground_state": {"method": "r²SCAN+rVV10", "program": "dft", "energy_above_hull_meV_per_atom": 38, "magnetic_order": "none"}, "notes_on_the_results": {"notes": ["The plasma frequency is 2.88 eV along b, 1.46 at 12° from a and 0.92 at 12° from the normal to the ab plane, with a root mean square of 1.94. On their own k-mesh, these sums have 0.14 states per eV and atom at the Fermi level.", "The resistivity times λ is 32.4 × 10⁻¹⁶ Ω m² along b, 111 at 9° from a and 260 at 9° from the normal to the ab plane, with a harmonic mean of 68.6.", "The remaining notes are on the crystal's structure and ground state.", "The ground state's Fermi level lies about 0.9 eV above a gap of about 1.3 eV, with 1 electron between them for every 12 atoms."]}, "run_times": {"this_property": ["r²SCAN+rVV10 single point with band energies, 5 runs (12 atoms, 160 k-points): from 21 s (bands at 64 k-points) to 44 s (bands at 482 k-points) on 16 vCPUs (AMD EPYC), summing to 2.6 min.", "BoltzTraP2, band interpolation and Boltzmann transport, 3 runs (12 atoms, 3 bands): from 2 s (64 irreducible k-points) to 2 s (482 irreducible k-points) on 4 vCPUs (AMD EPYC), summing to 6 s.", "Together these used 43 vCPU-minutes."]}}